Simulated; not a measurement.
{"formula": "Y8Ge3TeSe4", "space_group": "R-3m", "property": "optical response and colour of a metal", "method": {"name": "r²SCAN+rVV10", "program": "dft", "known_error": "In our tests on 21 metals, its reflectance near 633 nm missed the measured one by 4 percentage points in the median, but by 19 to 28 in copper, TiN and AuAl₂, and in an earlier test by 38 in VN."}, "notes": ["The spectrum is that of independent particles, without local fields or spin–orbit coupling. The free electrons' damping isn't calculated, but taken as 0.1 eV. The transitions between bands are smeared by 0.1 eV, and their lifetimes, which would smooth peaks and dips, are left out.", "A reflectance is a flat surface's at normal incidence, and the colour is that of its mirror reflection in daylight. They and ε are means over polarisations. The film is free-standing and has that mean ε, and the sunlight is AM1.5G. The sphere is far smaller than the wavelength, and a value for a range is a mean over photon energy.", "The lowest plasmon is taken as the first energy at which ε₁ rises through zero with an ε₂ under 2, or under 5 if that zero is sharp. The strongest peak of energy loss can lie far higher. Over 8 eV ε₁ often grazes zero, so the plasmon can be many eV wide, and another zero could have counted. Its energy hasn't been tested against measurement."], "structure": {"cell": {"a": 8.301, "c": 20.242}, "sites": [["Y", "6c", 0, 0, 0.2454], ["Y", "18h", 0.1588, 0.8412, 0.0856], ["Ge", "9d", 0.5, 0, 0.5], ["Te", "3b", 0, 0, 0.5], ["Se", "3a", 0, 0, 0], ["Se", "9e", 0.5, 0, 0]], "relaxed_in": "r²SCAN+rVV10", "starting_structure": "a calculated one from the Alexandria database"}, "values": {"unscreened_plasma_energy_of_free_electrons_eV": 3.55, "polarisation_of_plasmon_and_onset": "none, as they are those of the mean ε", "lowest_plasmon_eV": 16.07, "interband_onset_eV": null, "reflectance_percent": {"450 nm": 31, "550 nm": 32, "633 nm": 36, "650 nm": 36}, "permittivity_at_633_nm": {"ε1": 5.5, "ε2": 9.7}, "interband_ε2": {"0.5 eV": 7.5, "0.75 eV": 1.6, "1 eV": 3.2, "1.25 eV": 5.8, "1.5 eV": 8.0, "2 eV": 9.4, "3 eV": 7.8, "5 eV": 7.9}, "colour_CIELAB": {"L*": 65, "a*": 1, "b*": 2, "C*": 3}, "sunlight_absorbed_by_an_opaque_piece_percent": 62, "daylight_through_a_10_nm_film_percent": 45, "width_of_hyperbolic_range_eV": 0.0, "absorption_of_a_small_sphere_in_water_um2_per_um3": {"400 to 700 nm": 16, "700 to 1350 nm": 8.4}, "mean_interband_ε2_from_800_to_2500_nm": 4.6}, "ground_state": {"method": "r²SCAN+rVV10", "program": "dft", "energy_above_hull_meV_per_atom": 26, "magnetic_order": "none"}, "notes_on_the_results": {"notes": ["The free electrons' plasma energy is 3.55 eV (3.5 across c and 3.6 along c). The mean ε₁ first rises through zero at 0.95 eV, but with an ε₂ of 4.2 that is too damped to count as a plasmon. With such a loss a zero counts only if its width is under a fifth of its energy, and this one's width is 0.23 eV, which depends on the assumed damping. The lowest zero that is sharp, or has little loss, is the plasmon at 16.07 eV. By axis, the lowest plasmons are: none under 8 eV (a zero at 0.92 eV is too damped) across c and 1.02 eV along c.", "Up to 8 eV, the mean ε₂ of the transitions between bands has local peaks of 9.7 at 1.9 eV and 8.5 at 5.7 eV. It is already over 1 at 0.3 eV, the lowest energy that is looked at, so no onset is given. A clear window, in which it stays under 1 just above the plasmon, is looked for only where the plasmon lies under 5 eV.", "At 633 nm, depending on the polarisation, it reflects 35% across c and 37% along c, a contrast of 2 points.", "Between 0.5 and 5 eV, a small sphere of it in water absorbs with its most prominent peak at 0.93 eV, where its cross-section for each volume is 22 μm² per μm³ and ε is −3.5 + 2.4i for the polarisation that absorbs most. By 5 eV that cross-section has risen further, to 38. The sphere's plasmon needs ε₁ near −3.5 and a small ε₂.", "From 6.07 eV to 7.02 eV, ε₁ is negative for one polarisation and positive for another, and that is the widest of several such stretches. But to count as hyperbolic it has to be larger in size than ε₂ in both, and no such range is 0.05 eV wide. Within that stretch it comes nearest at 6.45 eV, where ε is −0.49 + 7.5i across c and 0.45 + 7.1i along c."]}, "run_times": {"this_property": ["r²SCAN+rVV10 single point with independent-particle optics (16 atoms, 196 k-points, 98-point k-mesh for the optics, 258 bands, k·p interpolation between the k-points): 67 s on 16 vCPUs (AMD EPYC)."]}}